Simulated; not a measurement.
{"formula": "KV(CO3)(PO4)", "space_group": "P2_1", "property": "Bader charges", "method": {"name": "r²SCAN+U (U = 1 eV on V), with Bader's analysis of the density", "program": "our DFT code", "known_error": "In our tests on over 100 crystals, our DFT code's and VASP's mean charges of an element differed by 0.01 e in the median, and by about 0.3 e at most, in perchlorates, where our DFT code's match a calculation with all the electrons."}, "notes": ["Sites are numbered by element in the order of the structure's list, and are given only where an element's atoms differ by 0.05 e or more.", "A Bader charge is not an oxidation state: in a salt it's usually smaller, and in an alloy it also counts how the atoms share the space.", "Our own script averages the atoms' charges, and gives any maximum of the density on a bond between two like atoms of a non-metal or metalloid to those atoms.", "The remaining notes are on the crystal's structure and ground state.", "r²SCAN+U can choose the wrong magnetic order, or give one to a crystal that really has none.", "A U can give moments to a compound with one d electron that really has none, as it does the metal SrVO₃, and VO₂, whose ions really pair."], "caution": "The crystal's structure or ground state is in some doubt; see the notes after the results.", "structure": {"cell": {"a": 5.089, "b": 6.126, "c": 9.41, "beta": 79.93}, "sites": [["K", "2a", 0.0967, 0, 0.3342], ["V", "2a", 0.2735, 0.9271, 0.8331], ["C", "2a", 0.4655, 0.9175, 0.5845], ["P", "2a", 0.3119, 0.4239, 0.9423], ["O", "2a", 0.2044, 0.9167, 0.6372], ["O", "2a", 0.1028, 0.4194, 0.0778], ["O", "2a", 0.2755, 0.6193, 0.8444], ["O", "2a", 0.277, 0.2248, 0.8442], ["O", "2a", 0.5603, 0.9216, 0.4558], ["O", "2a", 0.4061, 0.9228, 0.0237], ["O", "2a", 0.6022, 0.914, 0.6911]], "relaxed_in": "r²SCAN+U (U = 1 eV on V)", "starting_structure": "a calculated one from the Materials Project"}, "values": {"mean_charges_e": {"K": 0.91, "V": 2.29, "C": 2.33, "P": 3.9, "O": -1.35}, "charges_of_unlike_sites_e": {"O1": -1.17, "O2": -1.48, "O3": -1.44, "O4": -1.38, "O5": -1.28, "O6": -1.49, "O7": -1.18}, "mean_basin_volumes_Å3": {"K": 21.3, "V": 7.0, "C": 3.1, "P": 2.7, "O": 15.5}}, "ground_state": {"method": "r²SCAN+U", "program": "our DFT code", "energy_above_hull_meV_per_atom": 41, "magnetic_order": "ferromagnetic", "kind_of_order_is_decided_in_this_method": false}, "notes_on_the_results": {"notes": ["The remaining notes are on the crystal's structure and ground state.", "The crystal's relaxation moved far from the starting structure.", "The magnetic order is undecided, since the lowest states are too close to rank with confidence."]}, "run_times": {"this_property": ["Our DFT code, r²SCAN+U single point with Bader charges (22 atoms, 144 k-points, spin-polarised): 76 s on 16 vCPUs (Intel Xeon)."]}}